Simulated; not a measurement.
{"formula": "Se2Cl2", "space_group": "P2_1/c", "property": "lattice thermal conductivity", "of": {"temperature_K": 300}, "method": {"name": "the phonons' Boltzmann equation with three-phonon, four-phonon and isotope scattering, and wave-like tunnelling between branches, on forces from r²SCAN+rVV10", "program": "The DFT code, phono3py 4.13 and FourPhonon 1.3, with our own scripts for the force constants", "known_error": "In our tests near 300 K, some in PBEsol, crystals that were too anharmonic for this method or had imaginary modes came out at 0.3 to 4 times the measured value."}, "notes": ["An element's sites are numbered in the order in which the structure lists them.", "Wavevectors q are in the reciprocal axes of the conventional cell.", "The remaining notes are on the crystal's structure and ground state.", "In a crystal of molecules, the gap in r²SCAN+rVV10 was typically 35 to 45% narrower than by G₀W₀ in our tests."], "caution": "Some of these results are doubtful; see the notes after them.", "values": {"conductivity_W_per_m_K": null}, "structure": {"cell": {"a": 7.07, "b": 13.672, "c": 4.781, "beta": 95.64}, "sites": [["Se", "4e", 0.0996, 0.1418, 0.4204], ["Se", "4e", 0.2963, 0.0477, 0.6937], ["Cl", "4e", 0.169, 0.6461, 0.8629], ["Cl", "4e", 0.4474, 0.1498, 0.0121]], "relaxed_in": "r²SCAN+rVV10", "starting_structure": "a measured one from the Crystallography Open Database"}, "ground_state": {"method": "r²SCAN+rVV10", "program": "dft", "energy_above_hull_meV_per_atom": 41, "magnetic_order": "none"}, "notes_on_the_results": {"notes": ["The conductivity isn't settled, since at 300 K the calculated widths of its phonons are on average 11.2% of their frequencies, and we trust this perturbation theory only up to 8%. Without four-phonon scattering, whose calculated rates are unsure once they are so high, the mean width would be 7.3%. The fitted force constants give no imaginary phonon.", "Much of the heat would pass by tunnelling between modes, which this method overestimates in a crystal of weakly bound layers, chains or molecules. The solution itself came to 0.27 W/(m K), as a mean over directions. That and the figures below may be far off, and count as no values. In our tests, crystals that were too anharmonic mostly came out at 0.4 to 0.9 times their measured conductivities, but CuI at 4 times. The force constants were fitted to the forces in 86 randomly displaced supercells, with Born charges found by perturbation theory with r²SCAN.", "By direction, the solution came to 0.29 W/(m K) along a, 0.23 along b and 0.29 along c, and its principal values are 0.23, 0.25 and 0.34. The lowest lies along b. The lowest isn't settled, since much of it is tunnelling between modes, which this method overestimates across weakly bound layers or chains. The middle principal value, 0.25, may be too high, since 44% of it is tunnelling between modes, which this method overestimates across weakly bound chains or molecules.", "The heat capacity is 1.36 MJ/(m³ K). In displacements as large as classical thermal motion's, the cubic forces are 20% of the harmonic ones. The strongest bonds set that figure, which says little of a loosely held atom. Over all the modes, most of which carry little heat, the phonons' widths are on average 11.2% of their frequencies, and would be 7.3% without four-phonon scattering. Four-phonon collisions make 23% of the scattering of those that carry the heat.", "Half of the heat is carried by phonons below 20 cm⁻¹, and nine tenths below 72, in a spectrum that reaches 339 and whose widest gap runs from 156 to 285. Half is carried by free paths of over 2.9 nm, in modes that hold 1.4% of the heat capacity. Half is carried by phonons that are faster than 1.2 km/s, and half by those that live longer than 2.3 ps. These medians follow whichever modes still carry the heat, so more scattering can raise them.", "By frequency, in steps of 50 cm⁻¹ from zero, the shares of the heat are 85, 7, 2, 0, 0, 0 and 6%. By branch, counted from the lowest at each wavevector, the first 6 carry 23, 21, 18, 7, 7 and 4%, and the other 42 together 20%.", "These are the 8 modes with the largest shares of the heat on this mesh of 495 wavevectors, each with its number of equivalent wavevectors, its frequency, speed and lifetime, and their joint share: branch 3 at q = (0, 0, 1/11), ×2, 13 cm⁻¹, 2.1 km/s, 9.0 ps, 2.5%; branch 2 at q = (0, 1/5, 1/11), ×4, 11 cm⁻¹, 1.8 km/s, 6.4 ps, 1.9%; branch 1 at q = (1/9, 1/5, 0), ×4, 5 cm⁻¹, 1.5 km/s, 9.8 ps, 1.8%; branch 3 at q = (0, 1/5, 1/11), ×4, 17 cm⁻¹, 1.9 km/s, 4.7 ps, 1.6%; branch 1 at q = (0, 0, 1/11), ×2, 9 cm⁻¹, 1.6 km/s, 10 ps, 1.6%; branch 2 at q = (1/9, 1/5, 0), ×4, 10 cm⁻¹, 1.7 km/s, 5.8 ps, 1.4%; branch 2 at q = (1/9, 0, 0), ×2, 7 cm⁻¹, 1.5 km/s, 13 ps, 1.4%; branch 1 at q = (0, 1/5, 1/11), ×4, 7 cm⁻¹, 1.1 km/s, 11 ps, 1.3%. The modes nearest Γ also stand for the longer waves that the mesh misses, so their shares, and those of the lowest frequencies, depend on the mesh. The four-phonon rates are sampled at random, so the lifetime and share of a mode that is scattered mostly that way can be far off.", "It would be 18% higher without four-phonon scattering, 1% higher with one isotope of each element, and 1% lower by relaxation times, which treat every collision as resisting the flow. Tunnelling between modes gives 50% of it, or 0.14 W/(m K), which is left out of the shares of the heat above. Our own correction for the longest sound waves, which phono3py's mesh samples poorly, gives 6% of the conductivity. In grains of 100 nm, whose walls scatter every phonon, it is 0.27 W/(m K), or 100% as much. That includes 0.14 W/(m K) of tunnelling, which was calculated again with the walls' scattering added to the modes' widths. Of the heat in those grains, tunnelling aside, half is carried below 22 cm⁻¹ and nine tenths below 75, and the lowest three branches carry 60%. Tunnelling isn't calculated again for the mean values without four-phonon scattering and with one isotope of each element, but is held at 0.14 W/(m K).", "By the fitted force constants, the lowest optical mode at Γ is 22 cm⁻¹, with 62% of its kinetic energy on Se (43% on Se1 and 19% on Se2) and 38% on Cl (21% on Cl1 and 17% on Cl2); and the lowest mode of the waves that double the cell, at q = (0, 1/2, 0), is 10 cm⁻¹, with 66% of its kinetic energy on Se (36% on Se1 and 30% on Se2) and 34% on Cl (18% on Cl1 and 16% on Cl2). Under 40 cm⁻¹ the fit can be off by tens of cm⁻¹, and can hide a weak instability. A mode can be low because its atoms are heavy, so these shares needn't show which atom is held most loosely.", "At 300 K its phonons are strongly damped. Heat then also shifts their frequencies, which is left out, and can change the value by a third or more.", "In its harmonic spectrum, by frozen waves, a mode at Γ or on the zone's boundary is too soft, beside the calculation's noise, to be sure of its frequency or that it's real."]}, "run_times": {"this_property": ["Drawing of randomly displaced supercells: 1 s on 4 vCPUs (AMD EPYC).", "r²SCAN+rVV10 single point, 84 runs: from 7 s (80 atoms, 1 k-point) to 55 s (80 atoms, 2 k-points) on 16 vCPUs, summing to 24 min.", "r²SCAN+rVV10 single point, 6 runs (48 atoms, 2 k-points): 21 to 30 s each on 4 vCPUs (Intel Xeon), summing to 2.7 min.", "r²SCAN DFPT permittivity and Born charges with their ground state (16 atoms, 30 k-points, further k-points of its own for the field's response): 78 s on 16 vCPUs (Intel Xeon).", "phono3py and FourPhonon, phonon Boltzmann transport with three-phonon scattering and randomly sampled four-phonon processes, after a fit of force constants to given forces (16 atoms, 495 three-phonon q-points): 6.5 min on 16 vCPUs (Intel Xeon).", "Together these used 8.6 vCPU-hours."]}}